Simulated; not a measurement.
{"formula": "LaVI5O16", "space_group": "P2_1/c", "property": "relaxed structure and ground state", "method": {"name": "r²SCANh", "program": "dft", "in_general": "The crystal is relaxed with density functional theory in a plane-wave PAW code, using r²SCANh, a hybrid of r²SCAN with a tenth of exact exchange, with spin. DFT starts from a learned potential's guess (PET-MAD or PET-OMat) where that lies near the starting structure, and from the starting structure too where the guess goes far. A few collinear magnetic orders are tried wherever a moment survives, and the relaxation keeps the starting symmetry unless such an order lowers it. All this is at 0 K, for perfectly ordered crystals, without zero-point energy, spin–orbit coupling, a Hubbard U or long-range dispersion forces. Here r²SCAN relaxes each crystal first and searches its magnetic orders. r²SCANh then relaxes it again on a coarser k-mesh, and its energy is corrected to the usual mesh by the change that r²SCAN shows between the two. That leaves an error of about 2 meV per atom in an insulator, and up to 20 in a metal. Where both functionals give a crystal no moments and a gap of over 0.15 eV, and r²SCAN shows that the coarser mesh displaces its structure, that is corrected in the same way."}, "structure": {"cell": {"a": 7.505, "b": 18.068, "c": 12.662, "beta": 124.23}, "sites": [["La", "4e", 0.012, 0.2343, 0.2589], ["V", "4e", 0.4954, 0.501, 0.7681], ["I", "4e", 0.025, 0.5054, 0.2427], ["I", "4e", 0.1277, 0.6296, 0.5517], ["I", "4e", 0.3167, 0.3257, 0.1], ["I", "4e", 0.3458, 0.6633, 0.0678], ["I", "4e", 0.4621, 0.1237, 0.0647], ["O", "4e", 0.0002, 0.0942, 0.2035], ["O", "4e", 0.0519, 0.1759, 0.4525], ["O", "4e", 0.1006, 0.0513, 0.8777], ["O", "4e", 0.1774, 0.6602, 0.8967], ["O", "4e", 0.2055, 0.6973, 0.4791], ["O", "4e", 0.2139, 0.6817, 0.693], ["O", "4e", 0.2545, 0.194, 0.9782], ["O", "4e", 0.2662, 0.2203, 0.7065], ["O", "4e", 0.2884, 0.0778, 0.631], ["O", "4e", 0.3072, 0.5232, 0.2962], ["O", "4e", 0.3206, 0.5643, 0.0859], ["O", "4e", 0.3135, 0.5157, 0.7968], ["O", "4e", 0.3522, 0.0879, 0.1517], ["O", "4e", 0.3479, 0.6858, 0.3118], ["O", "4e", 0.3625, 0.5707, 0.6143], ["O", "4e", 0.3941, 0.1676, 0.4093]], "relaxed_in": "r²SCANh", "starting_structure": "a measured one from the Crystallography Open Database", "before_relaxation": {"space_group": "P2_1/c", "cell": {"a": 7.562, "b": 18.102, "c": 12.624, "beta": 124.26}, "sites": [["La", "4e", 0.0119, 0.2338, 0.2602], ["V", "4e", 0.4961, 0.5013, 0.7682], ["I", "4e", 0.0297, 0.5051, 0.2408], ["I", "4e", 0.1288, 0.6293, 0.5518], ["I", "4e", 0.3129, 0.3264, 0.1024], ["I", "4e", 0.3457, 0.6629, 0.0658], ["I", "4e", 0.4579, 0.1247, 0.0631], ["O", "4e", 0.0091, 0.0928, 0.2105], ["O", "4e", 0.0487, 0.1763, 0.4525], ["O", "4e", 0.0943, 0.0515, 0.8741], ["O", "4e", 0.1725, 0.6612, 0.8931], ["O", "4e", 0.2021, 0.6964, 0.4763], ["O", "4e", 0.2177, 0.6822, 0.6935], ["O", "4e", 0.25, 0.1943, 0.9741], ["O", "4e", 0.267, 0.2214, 0.7094], ["O", "4e", 0.2819, 0.0786, 0.6346], ["O", "4e", 0.3116, 0.5223, 0.3], ["O", "4e", 0.318, 0.5646, 0.0859], ["O", "4e", 0.3306, 0.5186, 0.8061], ["O", "4e", 0.3479, 0.0881, 0.1507], ["O", "4e", 0.3518, 0.6863, 0.3128], ["O", "4e", 0.359, 0.57, 0.6107], ["O", "4e", 0.3959, 0.1667, 0.412]]}}, "values": {"volume_Å3_per_atom": 15.43, "density_g_per_cm3": 5.05, "formation_energy_eV_per_atom": -1.015, "band_gap_eV": 2.94, "least_direct_gap_eV": 2.96, "magnetic_order": "ferromagnetic", "net_spin_moment_μB_per_formula_unit": 1.0, "largest_atomic_spin_moment_μB": 0.72}, "measured": ["The calculation began from the structure of COD 7026263 (Sun et al., Dalton Transactions, 2010, doi:10.1039/c0dt00305k)."], "notes_on_the_results": {"notes": ["Relaxed LaVI₅O₁₆: space group P2_1/c, 92 atoms in the primitive cell, 15.43 Å³ per atom, 5.05 g/cm³", "Neighbours: La has 9 O at 2.48 to 2.68 Å. V has 6 O (1 at 1.62 and 5 at 1.96 to 2.10 Å) [VO₆ octahedron, uneven bonds, angles 76 to 103°]. I1 has 4 O (2 at 1.79, 1 at 1.85 and 1 at 2.33 Å) [IO₃ trigonal pyramid]. I2, I3 and I4 have 3 O at 1.79 to 1.83 Å [IO₃ trigonal pyramid]. I5 has 4 O (3 at 1.80 to 1.83 and 1 at 2.44 Å) [IO₃ trigonal pyramid]. O1, O2, O4, O5, O6, O7, O8, O14 and O16 have 1 I at 1.79 to 1.82 Å and 1 La at 2.48 to 2.68 Å. O3 has 1 I at 1.79 Å. O9, O11, O13 and O15 have 1 I at 1.82 to 1.83 Å and 1 V at 1.96 to 2.05 Å (I–O–V 119 to 131°). O10 has 2 I at 1.85 and 2.44 Å and 1 V at 2.10 Å. O12 has 1 V at 1.62 Å and 1 I at 2.33 Å (V–O–I 152°).", "DFT ends in this structure both from the starting structure and from a learned potential's guess. Those two relaxations were in r²SCAN, from whose result r²SCANh went on.", "Formation energy: −1.015 eV per atom, from double hcp La (space group P6_3/mmc), bcc V (space group Im-3m), solid I₂ (space group Cmce) and O₂ molecules.", "Magnetism: undecided, since r²SCANh can't rank its best parallel and opposed orders. The results here are for the one that is ferromagnetic, with a net moment of 1.00 μB per formula unit (μ₀M = 0.033 T). The moments within atomic spheres, whose radii are about 0.4 of each atom's shortest bond and so grow with it, are V 0.72, O12 −0.10 μB. r²SCAN searched the magnetic orders from six collinear starts, and its best with opposed spins was then relaxed in r²SCANh too. In r²SCANh that lies within 0.1 meV per V of parallel spins, which is too little to rank them.", "r²SCAN had relaxed the crystal to 15.52 Å³ per atom.", "Band gap (r²SCANh): 2.94 eV, indirect, from the zone-boundary point k = (0.5, 0, −0.5) to the zone-boundary point k = (0.5, 0, 0). Both edges belong to the majority spin. The least direct gap within one spin is 2.96 eV, at the zone-boundary point k = (0.5, 0, 0). On this structure r²SCAN's gap is 1.60 eV, and its least direct gap within one spin is 1.61 eV. Here k is in the reciprocal axes of the conventional cell."]}, "run_times": {"this_calculation": ["The learned potential PET-OMat, first guess at the structure, which DFT may not use (92 atoms): 17 s on 4 vCPUs (Intel Xeon).", "r²SCAN single point, 15 runs (92 atoms): from 21 s (6 k-points, light settings) to 4.6 min (24 k-points, spin-polarised) on 16 vCPUs (Intel Xeon), summing to 25 min.", "r²SCAN relaxation, 2 runs (92 atoms, 6 k-points, spin-polarised): 1.9 min (7 steps) and 6.0 min (10 steps) on 16 vCPUs (Intel Xeon).", "r²SCANh single point, 2 runs (92 atoms, 2 k-points, spin-polarised): 60 to 99 s each on 32 vCPUs.", "PBEsol+U single point, 4 runs (92 atoms, 4 k-points, spin-polarised): 31 to 59 s each on 16 vCPUs (Intel Xeon), summing to 3.0 min.", "PBEsol+U search for the lowest filling of the orbitals, 2 runs (92 atoms, 4 k-points, spin-polarised, light settings): 2.7 to 3.4 min each on 16 vCPUs (Intel Xeon).", "r²SCANh single point, 2 runs (92 atoms, 2 k-points, spin-polarised): 17 to 23 min each on 32 vCPUs (Intel Xeon).", "r²SCANh relaxation, 2 runs (92 atoms, 2 k-points, spin-polarised, 7 steps): 4.8 to 6.0 min each on 32 vCPUs (Intel Xeon).", "r²SCAN single point with band energies, 3 runs (92 atoms, 24 k-points, spin-polarised): from 3.7 min (bands at 10 k-points) to 7.9 min (bands at 30 k-points) on 16 vCPUs (AMD EPYC), summing to 18 min.", "r²SCANh single point with band energies (92 atoms, 4 k-points, bands at 1 k-point, spin-polarised): 5.2 min on 32 vCPUs (Intel Xeon).", "Together these used 48 vCPU-hours."]}}